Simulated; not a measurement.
{"formula": "La4SiBi2", "space_group": "I-42d", "property": "magnetic moments under pressure", "method": {"name": "r²SCAN+rVV10, from cells of slightly less and more volume with the shape and atoms relaxed, at 0 K", "program": "dft", "known_error": "In our tests of r²SCAN on three strongly magnetic metals, the net moment's fall with pressure was within 12% of the measured one in two of them, but three times too small in YFe₂, and in 29 crystals whose d ln m/d ln V was 1 or more, another meta-GGA found no magnetic order in half, and typically differed by a factor of two in the rest."}, "notes": ["The values leave out spin–orbit coupling."], "caution": "The crystal's structure or ground state is in some doubt; see the notes after the results.", "values": {"log_moment_slope_with_log_volume": 4.19, "hydrostatic_bulk_modulus_GPa": 49.3}, "structure": {"cell": {"a": 9.6, "c": 9.815}, "sites": [["La", "16e", 0.0685, 0.1952, 0.2941], ["Si", "4a", 0, 0, 0], ["Bi", "8d", 0.3878, 0.25, 0.125]], "relaxed_in": "r²SCAN+rVV10", "starting_structure": "a guess, made by putting other elements into a structure that a learned potential had relaxed, and scaling its cell"}, "ground_state": {"method": "r²SCAN+rVV10", "program": "dft", "energy_above_hull_meV_per_atom": 19, "magnetic_order": "ferromagnetic"}, "notes_on_the_results": {"notes": ["With 2% less and more volume (steps of 0.02 in ln V), and the shape and atoms relaxed, in the same magnetic order, the pressure changes by +1.02 and −0.95 GPa, which is a bulk modulus of 49.3 GPa. Each 1% of volume changes a by 0.29% and c by 0.43%.", "The integral of the spin density's size, which is 0.25 μB per atom, changes by −9.42% when squeezed and by +7.34% when stretched, so d ln m/d ln V is 4.19. The net moment changes by −0.141 and +0.107 μB per formula unit.", "The remaining notes are on the crystal's structure and ground state.", "DFT often gives a metal weak moments that the real one lacks, so this one's may not be real."]}, "run_times": {"this_property": ["r²SCAN+rVV10 relaxation in a fixed cell, 5 runs (14 atoms, 192 k-points, spin-polarised): from 72 s (1 step) to 2.9 min (4 steps) on 16 vCPUs (Intel Xeon), summing to 9.2 min."]}}